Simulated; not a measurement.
{"formula": "YPSe3S", "space_group": "P-1", "property": "phonon spectrum", "method": {"name": "harmonic phonons by finite displacements in r²SCAN+rVV10", "program": "The DFT code for the forces and phonopy 4.13 for the interpolation, with our own scripts for the force constants and sums", "known_error": "In our tests of r²SCAN on insulators without moments, the highest optical frequency at Γ, without any longitudinal shift, was typically 1.3% from the measured one (91 crystals) and the entropy at 298 K 1.2% (62), with nine in ten within about 6 and 4%, but one soft polar mode was 30% too low."}, "notes": ["The force constants are from frozen waves at 8 distinct wavevectors, on a superlattice that is at least 13 Å across.", "The LO–TO splitting is from Born charges and ε∞ found by perturbation theory with r²SCAN.", "The optical frequencies at Γ are without the shift of the longitudinal modes.", "The sums over the modes are given whether or not the crystal survives to each temperature, and leave out anharmonicity and thermal expansion.", "An instability between the calculated wavevectors could be missed, as could a weak one to a uniform strain.", "The Debye temperature is that of a Debye spectrum with the same mean frequency, and can lie far from the usual one, which rests on the sound waves.", "The dispersion's lines are in the reciprocal axes of the conventional cell, and run from Γ up to the wave that doubles the primitive cell. A point with * is interpolated, which is least sure for the lowest branches, and can make a real mode imaginary. At ζ = 0 the longitudinal modes have their shift for that direction.", "Wavevectors q are in the reciprocal axes of the conventional cell.", "The remaining notes are on the crystal's structure and ground state.", "The gap in r²SCAN+rVV10 is typically 20 to 30% too narrow, by our tests."], "structure": {"cell": {"a": 6.57, "b": 6.746, "c": 7.033, "alpha": 87.66, "beta": 87.79, "gamma": 84.62}, "sites": [["Y", "2i", 0.2059, 0.2075, 0.0619], ["P", "2i", 0.2987, 0.7579, 0.7956], ["Se", "2i", 0.104, 0.5129, 0.7518], ["Se", "2i", 0.3791, 0.7676, 0.1005], ["Se", "2i", 0.4315, 0.2573, 0.3902], ["S", "2i", 0.0945, 0.0055, 0.7461]], "relaxed_in": "r²SCAN+rVV10", "starting_structure": "a calculated one from the Open Quantum Materials Database"}, "values": {"has_imaginary_modes": false, "highest_frequency_cm-1": 533, "optical_frequencies_at_gamma_cm-1": [60, 73, 76, 79, 83, 94, 101, 105, 113, 118, 127, 140, 145, 145, 150, 156, 166, 167, 172, 186, 186, 228, 228, 251, 252, 278, 280, 428, 432, 461, 463, 516, 523], "highest_longitudinal_frequency_at_gamma_cm-1": 533, "frequencies_at_zone_boundary_cm-1": {"q = (0, 0, 1/2)": [21, 29, 40, 54, 69, 76, 79, 88, 88, 98, 104, 114, 115, 125, 139, 146, 146, 150, 158, 165, 166, 175, 186, 188, 228, 231, 245, 258, 280, 281, 428, 435, 458, 474, 519, 520], "q = (0, 1/2, 0)": [32, 40, 41, 54, 63, 68, 77, 92, 103, 103, 108, 115, 117, 135, 141, 150, 155, 155, 163, 166, 176, 179, 186, 192, 223, 226, 250, 251, 275, 276, 427, 436, 460, 465, 519, 522], "q = (0, 1/2, 1/2)": [35, 42, 44, 59, 59, 68, 80, 90, 101, 105, 106, 114, 116, 135, 140, 150, 155, 156, 161, 167, 174, 178, 186, 192, 223, 227, 244, 255, 276, 276, 428, 432, 458, 469, 518, 518], "q = (1/2, 0, 0)": [35, 41, 47, 53, 77, 79, 82, 90, 98, 102, 104, 105, 114, 115, 132, 133, 150, 151, 162, 167, 172, 180, 192, 206, 225, 232, 244, 255, 281, 282, 428, 433, 466, 469, 523, 533], "q = (1/2, 0, 1/2)": [36, 45, 48, 54, 55, 81, 83, 95, 100, 103, 104, 107, 114, 116, 132, 135, 150, 151, 160, 167, 169, 181, 195, 205, 222, 230, 248, 252, 280, 283, 430, 432, 465, 470, 524, 526], "q = (1/2, 1/2, 1/2)": [37, 53, 53, 71, 71, 73, 82, 83, 91, 97, 109, 115, 121, 127, 131, 147, 155, 156, 170, 170, 171, 184, 198, 199, 218, 227, 246, 249, 277, 277, 427, 432, 465, 468, 519, 521], "q = (1/2, 1/2, 0)": [38, 54, 61, 61, 71, 73, 77, 82, 91, 99, 110, 116, 122, 127, 130, 150, 154, 157, 169, 171, 172, 183, 197, 200, 217, 229, 243, 253, 276, 277, 422, 438, 462, 471, 515, 527]}, "dispersion_cm-1": {"(ζ, 0, 0)": {"ζ = 0": [0, 0, 0, 60, 73, 76, 79, 83, 94, 101, 105, 113, 118, 128, 140, 145, 147, 150, 163, 166, 172, 173, 186, 196, 228, 239, 251, 256, 278, 281, 431, 432, 461, 466, 523, 529], "ζ = 1/4*": [20, 25, 47, 54, 72, 78, 79, 87, 93, 100, 105, 110, 121, 122, 133, 136, 148, 156, 158, 168, 170, 180, 189, 201, 229, 234, 248, 255, 280, 281, 429, 434, 464, 467, 523, 531], "ζ = 1/2": [35, 41, 47, 53, 77, 79, 82, 90, 98, 102, 104, 105, 114, 115, 132, 133, 150, 151, 162, 167, 172, 180, 192, 206, 225, 232, 244, 255, 281, 282, 428, 433, 466, 469, 523, 533]}, "(0, ζ, 0)": {"ζ = 0": [0, 0, 0, 62, 73, 76, 79, 84, 94, 101, 105, 115, 118, 127, 140, 145, 145, 156, 163, 166, 172, 172, 186, 189, 228, 228, 251, 255, 278, 280, 431, 437, 461, 464, 523, 524], "ζ = 1/4*": [17, 23, 40, 58, 65, 72, 80, 90, 95, 106, 108, 115, 116, 131, 139, 147, 149, 157, 163, 167, 172, 176, 186, 190, 225, 227, 251, 253, 276, 278, 430, 436, 461, 465, 521, 523], "ζ = 1/2": [32, 40, 41, 54, 63, 68, 77, 92, 103, 103, 108, 115, 117, 135, 141, 150, 155, 155, 163, 166, 176, 179, 186, 192, 223, 226, 250, 251, 275, 276, 427, 436, 460, 465, 519, 522]}, "(0, 0, ζ)": {"ζ = 0": [0, 0, 0, 60, 73, 76, 79, 84, 94, 101, 105, 113, 118, 128, 140, 145, 145, 150, 157, 166, 168, 172, 186, 186, 228, 231, 251, 255, 278, 281, 429, 431, 461, 470, 516, 523], "ζ = 1/4*": [14, 20, 27, 58, 72, 77, 78, 86, 92, 100, 105, 114, 116, 126, 139, 145, 146, 150, 158, 166, 166, 174, 186, 188, 228, 231, 248, 257, 279, 281, 428, 433, 459, 472, 517, 522], "ζ = 1/2": [21, 29, 40, 54, 69, 76, 79, 88, 88, 98, 104, 114, 115, 125, 139, 146, 146, 150, 158, 165, 166, 175, 186, 188, 228, 231, 245, 258, 280, 281, 428, 435, 458, 474, 519, 520]}}, "density_of_states": {"bin_width_cm-1": 40, "percent_of_modes": [4, 14, 18, 15, 15, 6, 10, 1, 0, 0, 5, 6, 2, 3]}, "mean_frequency_cm-1": 198, "mean_frequency_by_element_cm-1": {"Y": 136, "P": 384, "Se": 139, "S": 253}, "debye_temperature_of_the_mean_frequency_K": 381, "widest_gap_cm-1": 139, "branch_groups": [{"branches": 24, "range_cm-1": [0, 206], "kinetic_energy_percent": {"Se": 66, "Y": 23}}, {"branches": 4, "range_cm-1": [217, 260], "kinetic_energy_percent": {"S": 70, "Se": 16, "Y": 13}}, {"branches": 2, "range_cm-1": [275, 283], "kinetic_energy_percent": {"Se": 44, "S": 39, "P": 15}}, {"branches": 2, "range_cm-1": [422, 446], "kinetic_energy_percent": {"P": 82, "Se": 16}}, {"branches": 2, "range_cm-1": [457, 475], "kinetic_energy_percent": {"P": 77, "Se": 15}}, {"branches": 2, "range_cm-1": [515, 533], "kinetic_energy_percent": {"P": 62, "S": 35}}], "zero_point_energy_meV_per_atom": 36.9, "vibrational_free_energy_meV_per_atom": {"50 K": 36, "100 K": 32, "200 K": 12, "298 K": -18, "600 K": -151, "1000 K": -387}, "vibrational_entropy_J_per_K_mol_atoms": {"50 K": 4.7, "100 K": 12.6, "200 K": 24.9, "298 K": 33.5, "600 K": 50.0, "1000 K": 62.5}, "isochoric_heat_capacity_J_per_K_mol_atoms": {"50 K": 7.8, "100 K": 14.8, "200 K": 20.5, "298 K": 22.5, "600 K": 24.3, "1000 K": 24.7}, "isochoric_specific_heat_at_298_K_J_per_g_K": 0.348, "mean_on_site_force_constant_N_per_m": {"Y": 119, "P": 310, "Se": 125, "S": 149}, "rms_displacement_along_one_axis_at_298_K_Å": {"Y": 0.123, "P": 0.114, "Se": 0.13, "S": 0.124}, "rms_displacement_along_one_axis_at_0_K_Å": {"Y": 0.044, "P": 0.048, "Se": 0.047, "S": 0.054}, "rms_displacement_by_axis_at_298_K_Å": {"Y": {"a": 0.105, "b": 0.121, "c": 0.141}, "P": {"a": 0.104, "b": 0.108, "c": 0.13}, "Se": {"a": 0.117, "b": 0.136, "c": 0.135}, "S": {"a": 0.123, "b": 0.114, "c": 0.135}}}, "ground_state": {"method": "r²SCAN+rVV10", "program": "dft", "energy_above_hull_meV_per_atom": 1, "magnetic_order": "none"}, "notes_on_the_results": {"notes": ["The zone's boundary is listed only where a wave doubles the cell. The softest mode there has 53% of its kinetic energy on Se, 29% on Y and 10% on S, and moves the atoms mostly along b."]}, "run_times": {"this_property": ["r²SCAN+rVV10 single point, 163 runs: from 8 s (12 atoms, 96 k-points) to 34 s (24 atoms, 48 k-points) on 16 vCPUs (AMD EPYC), summing to 55 min.", "r²SCAN DFPT permittivity and Born charges with their ground state (12 atoms, 48 k-points, further k-points of its own for the field's response): 46 s on 16 vCPUs (AMD EPYC).", "phonopy, phonon spectrum and thermal properties from given force constants (12 atoms): 5 s on 4 vCPUs (AMD EPYC).", "phonopy, phonon density of states from given force constants (12 atoms): 3 s on 4 vCPUs (AMD EPYC).", "phonopy, phonon dispersion from given force constants (12 atoms): 2 s on 4 vCPUs (AMD EPYC).", "Together these used 15 vCPU-hours."]}}